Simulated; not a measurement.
{"formula": "SrCaGa2Si2", "space_group": "P6_3/mmc", "property": "orbital make-up of the electronic states", "method": {"name": "r²SCAN, with Löwdin's projections of the states", "program": "our DFT code", "known_error": "In our tests on 61 crystals, our DFT code and VASP agreed within 0.05 eV on a centre and 1 point on a share nine times in ten, but another choice of orbitals often changes a share by 10 to 60% of itself, and typically moves a centre by 0.1 eV, or by 0.3 for an early metal's d and 0.7 for a metal's p."}, "notes": ["Our DFT code projects the states on free atoms' orbitals, made orthogonal by Löwdin's method, and our own script averages over energy, so counts and shares are approximate.", "A shell's centre is the mean energy of the middle 80% of its filled states, over all its element's atoms, and its marks are the means around their 10% and 90% points. Its count includes its share of the bonds, so a formally empty shell has one too.", "Energies are from the Fermi level, and states are counted down to −17 eV. A shell may have gaps between its marks, so its centre is a mean and needn't be a level. Weight in a distant band can pull a mark far out, and the centre too.", "Densities of states are of both spins, and are converged to about 5%, except beside narrow peaks and in dips. Those at the Fermi level are averaged over about 0.1 eV, so beside a steep edge they take in its tail.", "The rest of the states lies in shells that aren't named, such as most elements' outer s, or in no orbital, as between the atoms. Most metals' empty p shells aren't projected on, so their neighbours' counts and shares take in part of that weight.", "The empty d shells of Sr and Ca are projected on for the shares, and not for the counts.", "The d shells of Sr and Ca are wide enough to take in part of the neighbours' states, so their weight at the Fermi level can be too high."], "values": {"filled_shells": {"Ga 4s": {"electrons_per_atom": 1.2, "centre_eV": -7.51, "lower_mark_eV": -10.2, "upper_mark_eV": -3.6}, "Ga 4p": {"electrons_per_atom": 2.6, "centre_eV": -3.47, "lower_mark_eV": -8.5, "upper_mark_eV": -0.9}, "Si 3p": {"electrons_per_atom": 3.3, "centre_eV": -3.08, "lower_mark_eV": -6.9, "upper_mark_eV": -1.3}}, "states_at_the_fermi_level_per_eV_per_atom": 0.41, "mean_states_per_eV_per_atom_in_ranges_from_the_fermi_level": {"−1.5 to 0 eV": 0.24, "−0.3 to 0 eV": 0.36, "0 to 0.3 eV": 0.35, "0 to 1.5 eV": 0.36}, "shares_at_the_fermi_level_percent": {"Sr 4d": 29, "Ga 4p": 25, "Ca 3d": 20, "Si 3p": 15, "Ga 4s": 3, "the rest": 9}, "states_at_the_fermi_level_per_eV_per_atom_of_its_element": {"Sr 4d": 0.71, "Ca 3d": 0.49, "Ga 4s": 0.037, "Ga 4p": 0.31, "Si 3p": 0.19}}, "structure": {"cell": {"a": 4.15, "c": 18.243}, "sites": [["Sr", "2a", 0, 0, 0], ["Ca", "2b", 0, 0, 0.25], ["Ga", "4f", "1/3", "2/3", 0.1468], ["Si", "4f", "1/3", "2/3", 0.6207]], "relaxed_in": "r²SCAN", "starting_structure": "a calculated one from the Open Quantum Materials Database"}, "ground_state": {"method": "r²SCAN", "program": "our DFT code", "energy_above_hull_meV_per_atom": 0, "magnetic_order": "none"}, "notes_on_the_results": {"notes": ["Within 1.5 eV of the Fermi level the density of states, per eV and atom and averaged over about 0.1 eV, is highest (0.54) at +1.30 eV. Within 1.5 eV of the Fermi level it is lowest (0.13) at −0.45 eV."]}, "run_times": {"this_property": ["Our DFT code, r²SCAN single point with density of states, 2 runs (12 atoms, 300 k-points, 1,296-point k-mesh for the density of states): 17 to 18 s each on 16 vCPUs (AMD EPYC).", "Of these, the runs added for the analysis of the shells (methods run: r²SCAN) used 4.5 vCPU-minutes.", "Of these, the runs added for the analysis of the Fermi level (methods run: r²SCAN) used 4.8 vCPU-minutes.", "A calculation may also rest on runs that weren't added for it."]}}